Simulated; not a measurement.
{"formula": "ScCrAsO6", "space_group": "P4_2nm", "property": "orbital make-up of the electronic states", "method": {"name": "r²SCAN+U (U = 1 eV on Cr), with Löwdin's projections of the states", "program": "our DFT code", "known_error": "In our tests on eleven compounds of Cr to Ni, VASP's U, which acts on other orbitals than our DFT code's, gave the d states 1 to 9 points more of the valence edge, in one made the lowest empty state another band's, and moved the d states' centre up by up to 0.4 eV and the anion's p down by up to 0.6 in the five where those were compared, while another choice of orbitals often changes a share by 10 to 60% of itself."}, "notes": ["Our DFT code projects the states on free atoms' orbitals, made orthogonal by Löwdin's method, and our own script averages over energy, so counts and shares are approximate.", "A shell's centre is the mean energy of the middle 80% of its filled states, over all its element's atoms, and its marks are the means around their 10% and 90% points. Its count includes its share of the bonds, so a formally empty shell has one too.", "What a shell has below the lowest energy that is counted, as in the 2s bands of N, O and F, is left out, so its count can be short.", "Energies are from the valence-band top, and states are counted down to −12 eV, or −17 for As 4s. A shell may have gaps between its marks, so its centre is a mean and needn't be a level. Weight in a distant band can pull a mark far out, and the centre too.", "The U lowers the filled states of the shell that it acts on and raises the empty ones, so these figures depend on its size.", "The shares of the highest filled and the lowest empty state are means over any states that are degenerate with them. Those within 0.3 eV can differ, since a flatter band nearby can outweigh that state.", "The rest of the states lies in shells that aren't named, such as most elements' outer s, or in no orbital, as between the atoms. Most metals' empty p shells aren't projected on, so their neighbours' counts and shares take in part of that weight.", "The d shell of Sc is wide enough to take in part of the neighbours' states, so its weight in the filled states can be too high.", "The remaining notes are on the crystal's structure and ground state.", "r²SCAN+U can choose the wrong magnetic order, or give one to a crystal that really has none."], "caution": "The crystal's structure or ground state is in some doubt; see the notes after the results.", "structure": {"cell": {"a": 4.52, "c": 8.909}, "sites": [["Sc", "2a", 0, 0, 0], ["Cr", "2a", 0, 0, 0.3289], ["As", "2a", 0, 0, 0.6628], ["O", "4c", 0.1802, 0.1802, 0.5027], ["O", "4c", 0.2007, 0.2007, 0.8146], ["O", "4c", 0.2135, 0.2135, 0.1725]], "relaxed_in": "r²SCAN+U (U = 1 eV on Cr)", "starting_structure": "a calculated one from the Alexandria database"}, "values": {"filled_shells": {"Sc 3d": {"electrons_per_atom": 1.1, "centre_eV": -3.48, "lower_mark_eV": -6.4, "upper_mark_eV": -1.3}, "Cr 3d": {"electrons_per_atom": 3.9, "centre_eV": -3.14, "lower_mark_eV": -5.9, "upper_mark_eV": -0.6}, "As 4s": {"electrons_per_atom": 0.6, "centre_eV": -9.91, "lower_mark_eV": -10.1, "upper_mark_eV": -8.0}, "As 4p": {"electrons_per_atom": 1.1, "centre_eV": -6.13, "lower_mark_eV": -6.8, "upper_mark_eV": -4.0}, "O 2p": {"electrons_per_atom": 4.9, "centre_eV": -3.14, "lower_mark_eV": -6.4, "upper_mark_eV": -1.0}}, "shares_within_0.3_eV_of_the_valence_band_top_percent": {"O 2p": 70, "Cr 3d": 26, "Sc 3d": 1, "the rest": 2}, "shares_within_0.3_eV_of_the_conduction_band_bottom_percent": {"Cr 3d": 57, "O 2p": 37, "Sc 3d": 2, "the rest": 3}, "shares_of_the_highest_filled_state_percent": {"O 2p": 97, "Cr 3d": 2, "Sc 3d": 1}, "shares_of_the_lowest_empty_state_percent": {"Cr 3d": 57, "O 2p": 36, "Sc 3d": 4, "the rest": 3}, "other_spins_edge_below_the_valence_band_top_eV": 0.12, "other_spins_edge_above_the_conduction_band_bottom_eV": 1.91, "top_and_bottom_have_opposite_spins": false}, "ground_state": {"method": "r²SCAN+U", "program": "our DFT code", "energy_above_hull_meV_per_atom": 135, "magnetic_order": "ferromagnetic"}, "notes_on_the_results": {"notes": ["The remaining notes are on the crystal's structure and ground state.", "The electrons with a U may settle in several states, and this is the lowest that a search found in this cell.", "In our tests on oxides of tetravalent or pentavalent Cr, so narrow a gap in r²SCAN with a U was typically a quarter of HSE06's. So it may be several times too narrow, though the only one that we could set against measurement was too wide."]}, "run_times": {"this_property": ["Our DFT code, r²SCAN+U single point with density of states (18 atoms, 196 k-points, 1,008-point k-mesh for the density of states, spin-polarised): 37 s on 16 vCPUs (AMD EPYC)."]}}